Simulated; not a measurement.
{"step": "SiH3F* → SiH2F* + H*", "face": "CsCl-type RuSi(110)", "about": "Part of a network of reactions for the thermal atomic layer deposition of RuSi on itself. The slab was cut from the crystal at rev-vdW-DF2's lattice (a = 2.931 Å), and is 6.3 Å thick, with its lowest 50% of atoms held and Ru and Si outermost. In rev-vdW-DF2 it had the lowest surface energy of 8 endings of 5 low-index faces that aren't polar, each in its smallest cell, at chemical potentials midway between those of the film's equilibria with its two neighbouring solids. In rev-vdW-DF2's tests of this slab with Cl, CO and an adatom, a finer k-mesh than the energies' moved an energy of adsorption by up to 0.03 eV (1.5%), a wider cell (where the site was the same) by 0.02 eV (1.1%), and more held layers by 0.04 eV (2.2%), where the percentages are of those energies' mean size. The film is taken to be this form of the crystal, though it may grow in another, or be amorphous.", "method": "Plane-wave PAW DFT in our DFT code. rev-vdW-DF2 made the structures and vibrations, from starts that learned potentials proposed, and r²SCAN+rVV10, optB88-vdW and RPBE are single points on those structures. optB88-vdW is close kin to rev-vdW-DF2, so their agreement shows little, and RPBE has no dispersion, so it binds large fragments too weakly. A star marks what is adsorbed. Each fragment is alone in its cell on a clean face, where a film that grows is crowded and rough. Energies are electronic, with no zero-point energy unless they say so. The slab is Ru32Si32, with its lowest 32 atoms held, in a cell of 0.97 nm² by 22.5 Å, with a dipole correction. Its k-mesh is 2×2 shifted for structures and 3×3 for energies, which are extrapolated from a Gaussian smearing of 0.2 eV. Each energy had a search for lower electronic states. rev-vdW-DF2's also tested for a magnet, and the other methods have spin only where it found one. Wavenumbers are with the slab held still, so by the reduced mass the stretch of a bond to one of its atoms is too low, by up to about half where that atom is much the lighter. Reactants and products are each at their lowest found, and apart, from runs that aren't among those timed here. For a metal complex that any cycle doses, a whole silane, H2, O2, O3 and N2O, that is only among the forms in which it lands from the gas. Free molecules and solids were relaxed in rev-vdW-DF2 too, in cells and meshes of their own, and each method has one cutoff for them and the slab. Atoms count as bonded within 1.22 times the sum of their covalent radii plus 0.1 Å, and hollows of different stacking aren't told apart.", "search": "The learned potential PET-MAD began 18 scans and 40 guesses with the bonds half made, and refined the lowest, which it also tried at 24 other places. Another learned potential climbed from 32 copies of the lowest tops. DFT tried 2 of the lowest paths, and a lower one may exist. Moves between sites and conformers are taken to be faster than the step. One calculator jumped between all these structures, which is the likely cause of any warning on its trajectory's energy.", "known_errors": ["Against 15 barriers of small molecules on Ru, Rh, Ir and NiAl, derived from measurements (three are those of functionals that match molecular beams, one of them RPBE), the mean absolute error was 0.41 eV (46% of the mean size) in rev-vdW-DF2, 0.50 (55%) in r²SCAN+rVV10, 0.35 (39%) in optB88-vdW and 0.16 (18%) in RPBE. On average rev-vdW-DF2 put the 7 from the gas 0.56 eV (77%) too low, the 5 splittings on the surface 0.29 eV (31%) too low and the 3 recombinations 0.28 eV (22%) too high. In rev-vdW-DF2, 29 differences between them of over 0.2 eV (0.87 on average) were 58% off, and 86% had the right sign. So rev-vdW-DF2 missed our pass mark (0.2 eV and 25%, with differences under 50% off and 85% right in sign). RPBE met it. Trends between faces are barely tested. No measured case had a halogen, a precursor or a large ligand, or was on Mo or a silicide.", "A random 162 steps were searched again on PET-MAD alone, about three times as hard and from another seed. In rev-vdW-DF2 its top was over 0.1 eV lower (about 14% of a typical barrier) in 24, and that much higher in 11. Only 10 of the lower ones were converged saddles that lead to the products, and those were at most 0.5 eV lower.", "As a test of the program alone, VASP made r²SCAN+rVV10 single points on the same structures for 1099 steps of smaller fragments without spin. Its barriers differed from our DFT code's by a mean 0.004 eV (0.6% of their mean size), and by at most 0.03."], "outcome": "The top is a saddle that was converged on DFT's forces, with a negative curvature along its mode. DFT relaxations from its two sides gave the structures before and after it. Those could stop at 0.05 eV/Å, so either may be a shelf and no true minimum.", "top_above_the_reactants_eV": {"rev-vdW-DF2": 0.37, "r²SCAN+rVV10": 0.47, "optB88-vdW": 0.37, "RPBE": 0.42, "range": "0.10 eV, 25% of their mean size (0.10 eV without RPBE)"}, "top_above_the_free_molecule_eV": {"rev-vdW-DF2": -1.3, "r²SCAN+rVV10": -1.45, "optB88-vdW": -1.11, "RPBE": -0.61, "range": "0.84 eV, 75% of their mean size (0.34 eV without RPBE)", "signs": "agree"}, "reaction_energy_eV": {"rev-vdW-DF2": 0.03, "r²SCAN+rVV10": 0.09, "optB88-vdW": 0.01, "RPBE": 0.06, "range": "0.08 eV, of values near zero (0.08 eV without RPBE)", "signs": "too near zero to tell"}, "rates": {"about": "By transition-state theory, at kT/h over the highest in free energy of the top and the two sides, with no tunnelling, diffusion or count of equivalent paths. Where two fragments meet, a constant is per site, and is to be multiplied by both coverages. The adsorbate's atoms vibrate harmonically on a rigid slab, with imaginary modes and those under 50 cm⁻¹ raised to that, which understates the entropy of what is loosely bound.", "°C": [200, 300, 400], "forward": {"rev-vdW-DF2_zero_point_change_to_the_top_eV": -0.08, "rev-vdW-DF2_prefactor_over_the_top_at_300_°C_per_s": "1.8e+13", "log10_rate_constant_per_s": {"rev-vdW-DF2": [10.0, 10.7, 11.1], "r²SCAN+rVV10": [9.0, 9.8, 10.4], "optB88-vdW": [10.0, 10.6, 11.1], "RPBE": [9.5, 10.2, 10.7], "range": [1.0, 0.9, 0.7], "range_without_RPBE": [1.0, 0.9, 0.7]}}, "backward": {"rev-vdW-DF2_zero_point_change_to_the_top_eV": -0.04, "rev-vdW-DF2_prefactor_over_the_top_at_300_°C_per_s": "8.1e+12", "log10_rate_constant_per_s": {"rev-vdW-DF2": [9.7, 10.3, 10.7], "r²SCAN+rVV10": [9.2, 9.9, 10.4], "optB88-vdW": [9.4, 10.1, 10.5], "RPBE": [9.4, 10.1, 10.5], "range": [0.5, 0.4, 0.3], "range_without_RPBE": [0.5, 0.4, 0.3]}}, "from_the_gas": {"about": "Of an ideal gas that is trapped at every collision, and then either leaves or takes this step, on 15 sites a nm².", "collisions_per_site_and_s_at_10_Pa": [11000.0, 10000.0, 9600.0], "log10_chance_per_collision": {"rev-vdW-DF2": [0.0, 0.0, 0.0], "r²SCAN+rVV10": [0.0, 0.0, 0.0], "optB88-vdW": [0.0, 0.0, 0.0], "RPBE": [0.0, 0.0, 0.0], "range": [0.0, 0.0, 0.0], "range_without_RPBE": [0.0, 0.0, 0.0]}}}, "in_rev-vdW-DF2": {"apart": {"SiH3F*": "Si to 2 Ru; H to 1 Ru (×2)", "SiH2F*": "Si to 2 Ru; H to 1 Ru", "H*": "H to 1 Ru"}, "along_the_path": {"before": {"eV_against_the_top_on_the_structures_mesh": -0.38, "parting_Si2–H5_Å": 1.81, "bonded": "Si to 2 Ru; H to 1 Ru (×2)"}, "top": {"eV_against_the_top_on_the_structures_mesh": 0.0, "parting_Si2–H5_Å": 3.27, "bonded": "Si to 2 Ru and 1 Si; H to 1 Ru (×2)"}, "after": {"eV_against_the_top_on_the_structures_mesh": -0.24, "parting_Si2–H5_Å": 4.29, "bonded": "Si to 2 Ru; H to 1 Ru (×2)"}}, "at_the_top": {"bonds_to_the_slab_Å": {"Si2–Ru(s)": [2.39, 2.51], "Si2–Si(s)": [2.93], "H3–Ru(s)": [1.71], "H5–Ru(s)": [1.69]}, "own_bonds_Å": {"F1–Si2": 1.62, "Si2–H3": 1.75, "Si2–H4": 1.49}, "bader_charge_e": -0.02, "bader_charges_e": {"F1": -0.86, "Si2": 2.03, "H3": -0.41, "H4": -0.63, "H5": -0.14}, "work_function_eV": {"clean": 5.14, "with_it": 5.3}, "d_band_centre_of_the_bonded_atoms_when_clean_eV": -1.33, "largest_move_of_a_slab_atom_Å": 0.17, "wavenumbers_cm-1": "480i 70 106 174 220 264 315 453 610 802 819 1013 1576 1653 2127", "structure_Å": "F1 0.00 0.00 2.93; Si2 -1.09 0.71 1.96; H3 -2.12 -0.70 1.72; H4 -2.01 1.39 2.92; H5 0.81 3.27 1.24; Si(s) -2.83 1.89 -0.07; Ru(s) -1.97 -0.62 0.02; Ru(s) -0.31 1.75 -0.03; Ru(s) 1.37 4.12 -0.11"}}, "doubts": ["Some of these results are doubtful; see the notes after them."], "notes_on_the_results": {"doubts": ["On PET-MAD the molecule broke as it landed in 17 of 40 tries, so it probably also has a faster way to split than this one."]}, "run_times": ["a search for a fragment's poses with the learned potential PET-MAD (69 atoms): 247 s on 16 vCPUs (AMD EPYC).", "a search for a step's saddles with the learned potential PET-MAD (69 atoms): 395 s on 16 vCPUs (AMD EPYC).", "rev-vdW-DF2 search for a saddle and its ends in our DFT code, with the learned potential PET-MAD choosing the steps (69 atoms): 741 s on 16 vCPUs (AMD EPYC).", "rev-vdW-DF2 relaxation of a slab in our DFT code (64 atoms): 22 s on 16 vCPUs (AMD EPYC).", "rev-vdW-DF2 single point on a slab in our DFT code, with a search for lower electronic states, 3 runs (64 to 69 atoms): 13 to 256 s each on 16 vCPUs (AMD EPYC, Intel Xeon).", "r²SCAN+rVV10 single point on a slab in our DFT code, with a search for lower electronic states, 2 runs (64 to 69 atoms): 57 to 313 s each on 16 vCPUs (AMD EPYC, Intel Xeon).", "optB88-vdW single point on a slab in our DFT code, with a search for lower electronic states, 2 runs (64 to 69 atoms): 25 to 26 s each on 16 vCPUs (AMD EPYC).", "RPBE single point on a slab in our DFT code, with a search for lower electronic states, 2 runs (64 to 69 atoms): 15 to 20 s each on 16 vCPUs (AMD EPYC).", "searches for saddles and their ends with a learned potential, and not DFT (69 atoms): 6 s on one shared H100.", "rev-vdW-DF2 force constants of an adsorbate by finite differences in our DFT code (69 atoms): 715 s on 16 vCPUs (AMD EPYC)."]}